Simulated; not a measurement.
{"formula": "TmMgInBr6", "space_group": "P-31c", "property": "refractive index and optical absorption", "method": {"name": "r²SCAN+rVV10 by independent particles, moved to HSE06's gap, without excitons, local fields, phonons or spin–orbit coupling", "program": "our DFT code", "known_error": "We have no test with 4f electrons held in the core, and in our tests on 54 other crystals with direct gaps over 1.2 eV, it missed the refractive index measured below the gap by 3% on average."}, "notes": ["The 4f electrons of Tm are held in the core, so every transition from or to them is missing, and the real crystal can absorb light below these onsets.", "Spin–orbit coupling, which is left out, may lower the onsets.", "The onsets share the error of HSE06's gap. In our tests on six semiconductors with 4f electrons in the core, HSE06's gap was narrower than the measured one, mostly an edge of absorption, by 0.35 eV on average and by up to 0.6.", "The remaining notes are on the crystal's structure and ground state.", "Tm is calculated as trivalent, with its 4f electrons held in the core, so their moment and levels are left out. Its PAW file is pslibrary's, regenerated with an added f projector that was set by agreement with VASP.", "Tm's empty 4f level may really lie below the conduction band, and narrow the gap.", "The gap in r²SCAN+rVV10 is usually too narrow, unless a real 4f level lies inside it."], "values": {"refractive_index_at_long_wavelengths": 1.94, "electronic_permittivity": 3.76, "refractive_index_at_589_nm": 2.01, "refractive_index_at_589_nm_by_polarisation": {"across c": 2.01, "along c": 2.02}, "birefringence_at_long_wavelengths": 0.006, "birefringence_at_589_nm": 0.01, "abbe_number": 18, "onset_of_direct_absorption_at_1_per_μm_eV": 4.11, "onset_above_band_gap_eV": 0.24, "onset_of_direct_absorption_at_10_per_μm_eV": 4.25, "direct_absorption_at_589_nm_per_μm": 0, "efficiency_of_an_ideal_solar_cell_0.5_μm_thick_by_direct_absorption_percent": 0.0}, "structure": {"cell": {"a": 7.015, "c": 13.909}, "sites": [["Tm", "2c", "1/3", "2/3", 0.25], ["Mg", "2d", "2/3", "1/3", 0.25], ["In", "2b", 0, 0, 0], ["Br", "12i", 0.0079, 0.3762, 0.6371]], "relaxed_in": "r²SCAN+rVV10", "starting_structure": "a calculated one from the Alexandria database"}, "ground_state": {"method": "r²SCAN+rVV10", "program": "our DFT code", "energy_above_hull_meV_per_atom": 28, "magnetic_order_without_4f_moments": "none"}, "notes_on_the_results": {"notes": ["Every transition is moved up by 0.49 eV, which makes the least direct gap 3.87 eV, as in HSE06. That is also its band gap.", "The transition across r²SCAN+rVV10's least direct gap, at Γ, is weak: its Kane energy 2|p|²/m is 0.51 eV, as a mean over polarisations (0.00 across c and 1.5 along c). The first transition at that point whose mean Kane energy is 1 eV or more lies 0.23 eV higher.", "Some polarisation reaches 1 per μm at 4.02 eV, and at 4.11 eV all of them do, a spread of 0.10 eV. By axis, it is first reached at 4.11 eV across c and 4.02 eV along c.", "Up to 11 eV, the mean ε₂, smoothed by 0.1 eV, has peaks of 4.1 at 4.5 eV, 5.5 at 6.2 eV and 4.7 at 9.7 eV."]}, "run_times": {"this_property": ["Our DFT code, HSE06 single point with band energies (18 atoms, 12 k-points, bands at 3 k-points): 1.7 min on 16 vCPUs (Intel Xeon).", "Our DFT code, r²SCAN+rVV10 single point with independent-particle optics (18 atoms, 32 k-points, 188 bands, k·p interpolation between the k-points): 2.0 min on 4 vCPUs (Intel Xeon).", "Our DFT code, r²SCAN+rVV10 single point with independent-particle optics (18 atoms, 32 k-points, 1 k-point for the optics, 52 empty bands): 50 s on 4 vCPUs (Intel Xeon).", "Together these used 39 vCPU-minutes."]}}